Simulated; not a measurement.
{"formula": "Ca10(PO4)6S", "space_group": "P-3", "property": "orbital make-up of the electronic states", "method": {"name": "r²SCAN, with Löwdin's projections of the states", "program": "our DFT code", "known_error": "In our tests on 61 crystals, our DFT code and VASP agreed within 0.05 eV on a centre and 1 point on a share nine times in ten, but another choice of orbitals often changes a share by 10 to 60% of itself, and typically moves a centre by 0.1 eV, or by 0.3 for an early metal's d and 0.7 for a metal's p."}, "notes": ["Our DFT code projects the states on free atoms' orbitals, made orthogonal by Löwdin's method, and our own script averages over energy, so counts and shares are approximate.", "A shell's centre is the mean energy of the middle 80% of its filled states, over all its element's atoms, and its marks are the means around their 10% and 90% points. Its count includes its share of the bonds, so a formally empty shell has one too.", "What a shell has below the lowest energy that is counted, as in the 2s bands of N, O and F, is left out, so its count can be short.", "Energies are from the valence-band top, and states are counted down to −12 eV. A shell may have gaps between its marks, so its centre is a mean and needn't be a level. Weight in a distant band can pull a mark far out, and the centre too.", "The shares of the highest filled and the lowest empty state are means over any states that are degenerate with them. Those within 0.3 eV can differ, since a flatter band nearby can outweigh that state.", "The empty d shell of Ca is projected on for the shares, and not for the counts.", "The d shell of Ca is wide enough to take in part of the neighbours' states, so its weight in the filled states can be too high.", "The remaining notes are on the crystal's structure and ground state.", "The gap in r²SCAN is typically 20 to 30% too narrow, by our tests."], "caution": "Some of these results are doubtful; see the notes after them.", "structure": {"cell": {"a": 9.455, "c": 6.817}, "sites": [["Ca", "2d", "1/3", "2/3", 0.0137], ["Ca", "2d", "1/3", "2/3", 0.521], ["Ca", "6g", -0.0105, 0.2467, 0.2453], ["P", "6g", 0.0285, 0.6294, 0.2528], ["O", "6g", 0.069, 0.7632, 0.4076], ["O", "6g", 0.1006, 0.7138, 0.0557], ["O", "6g", 0.1153, 0.5314, 0.301], ["O", "6g", 0.1579, 0.4832, 0.7564], ["S", "1a", 0, 0, 0]], "relaxed_in": "r²SCAN", "starting_structure": "a calculated one from the Materials Project"}, "values": {"filled_shells": {"P 3p": {"electrons_per_atom": 1.0, "centre_eV": -5.81, "lower_mark_eV": -6.3, "upper_mark_eV": -4.3}, "O 2p": {"electrons_per_atom": 5.2, "centre_eV": -3.49, "lower_mark_eV": -6.5, "upper_mark_eV": -1.5}, "S 3p": {"electrons_per_atom": 5.4, "centre_eV": -0.29, "lower_mark_eV": -1.4, "upper_mark_eV": 0.0}}, "shares_within_0.3_eV_of_the_valence_band_top_percent": {"S 3p": 73, "O 2p": 14, "Ca 3d": 8, "the rest": 4}, "shares_within_0.3_eV_of_the_conduction_band_bottom_percent": {"Ca 3d": 51, "O 2p": 5, "P 3p": 2, "the rest": 42}, "shares_of_the_highest_filled_state_percent": {"S 3p": 72, "O 2p": 17, "Ca 3d": 7, "the rest": 3}, "shares_of_the_lowest_empty_state_percent": {"Ca 3d": 44, "O 2p": 2, "P 3p": 2, "the rest": 52}}, "ground_state": {"method": "r²SCAN", "program": "our DFT code", "energy_above_hull_meV_per_atom": 0, "magnetic_order": "none"}, "notes_on_the_results": {"notes": ["The rest of the states lies in shells that aren't named, such as most elements' outer s, or in no orbital, as between the atoms. At the conduction-band bottom it is so large that the named shells are a poor description. Most metals' empty p shells aren't projected on, so their neighbours' counts and shares take in part of that weight."]}, "run_times": {"this_property": ["Our DFT code, r²SCAN single point with density of states, 2 runs (41 atoms, 36 k-points, 392-point k-mesh for the density of states): 57 to 73 s each on 16 vCPUs (AMD EPYC).", "Of these, the runs added for the analysis of the shells (methods run: r²SCAN) used 15 vCPU-minutes.", "Of these, the runs added for the analysis of the band edges (methods run: r²SCAN) used 19 vCPU-minutes.", "A calculation may also rest on runs that weren't added for it."]}}